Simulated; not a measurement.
{"material": "amorphous SiO₂/largely crystalline HfO₂ with an oxide layer of 50% Dy and 50% Gd", "family": "dipole layers between amorphous silica and largely crystalline hafnia", "design": {"dopant": "Dy", "codopant": "Gd", "share": 50}, "added_cations_1e14_per_cm2": {"Dy": 3.63, "Gd": 3.63}, "method": "Learned potentials made this structure. NEP89 quenched the two films, and PET-MAD relaxed them, and then, with every mass set to 25 u, melted the middle of the stack at 5000 K, held it at 3200 K for 4.5 ps, cooled it to 1400 K in 9 ps and then to 100 K, and relaxed it. r²SCAN in VASP at 420 eV (PAW, Γ point, dipole correction) then relaxed it for up to 12 steps, towards 0.12 eV/Å. Atoms tagged 0 stayed where the potentials put them, and those tagged 2 moved as one body. A threshold shift is the vacuum step of a blank, which is the same stack with a layer of HfO₂, less this stack's. The learned potential is poor for open 4f shells, so it melted Y in place of Dy, and only the DFT relaxation tells the two apart. There Dy is trivalent, with its 4f electrons held in the core, so their levels are left out of the gap. The learned potential is poor for open 4f shells, so it melted Y in place of Gd, and only the DFT relaxation tells the two apart. There Gd is trivalent, with its 4f electrons held in the core, so their levels are left out of the gap. Our DFT code has no PAW file of Eu, Gd or Yb with 4f in the core, so VASP calculated these cells. The undoped ones are our DFT code's.", "check_against_measurements": "This method missed its check: for six elements, differences between mean shifts were 0.32 V off, where 0.25 was allowed and predicting no change gives 0.44. That supports a large change's direction, and not its size. The other quantities are unchecked. Measured with Dy alone, in other stacks: about −0.25 V from a 1 nm cap, of which an unknown share reached the interface (Van Elshocht et al., Journal of Vacuum Science and Technology B 27, 209, 2009). Measured with Gd alone, in other stacks: about −0.35 V from a cap of unknown dose, though +0.11 V without the gate's silicon overlayer (Caraveo-Frescas et al., Applied Physics Letters, 2012).", "limits": "There is no silicon channel, gate metal or fixed charge, and the layer was put at the interface by hand. The potentials have no explicit long-range electrostatics. PET-MAD's energies favour large dipoles more than r²SCAN's do, so it probably exaggerates differences between layers. The slab's free faces can set its gap. The melt's height is fixed by an assumed volume for each oxide, which the added thickness mostly repeats.", "note": "This is one small glass. Its step scatters from glass to glass by 0.6 to 1.2 V, depending on the layer, so only the mean of many is a prediction. A state's shares are of its weight inside VASP's PAW spheres, and another division would give other shares.", "caution": "Some of these results are doubtful; see the notes after them.", "zero_of_the_shifts": "The blank only adds HfO₂ to HfO₂, which should shift nothing, yet its vacuum step lies 0.26 ± 0.05 V from that of the stack with no layer, for an unknown cause. So the zero of these shifts is unsure by about that much, and those from the blank were mostly more negative than the measured ones.", "threshold_shift_of_all_cells_V": {"mean": -0.397, "standard_error": 0.07, "cells": 128, "mean_from_the_stack_with_no_layer": -0.133}, "r2SCAN": {"vacuum_step_hafnia_less_silica_eV": -1.412, "slab_gap_eV": 3.471, "highest_filled_state_shares": {"Si": 0.0, "O": 0.9, "Hf": 0.01, "Dy": 0.02, "Gd": 0.07}, "lowest_empty_state_shares": {"Si": 0.0, "O": 0.13, "Hf": 0.87, "Dy": 0.0, "Gd": 0.0}, "threshold_shift_V": -0.128, "largest_force_left_eV_per_angstrom": 0.182, "dopants": {"Dy": {"effective_coordination_number": 5.28, "oxygen_bond_angstrom": 2.268, "share_of_its_oxygens_on_Si": 0.29, "share_of_its_oxygens_on_Hf": 0.62}, "Gd": {"effective_coordination_number": 5.38, "oxygen_bond_angstrom": 2.276, "share_of_its_oxygens_on_Si": 0.19, "share_of_its_oxygens_on_Hf": 0.81}}, "Si_O_Si_bridges": 43, "oxygens_on_one_Si": 10, "O_O_bonds": 0}, "structure_from_the_learned_potentials": {"cell_angstrom": [10.5, 10.5, 30.0], "elements": "Si O Si O O O O Si Si Si O Si Si O O O O O Si O O O Si Si O O Si O O Si Si O Si O O O O O Si O O Si O O O O O Si Si O O O O Si Si O O O O O O Si Si O O O O Si O Si O O O Hf Hf O Hf Hf O Hf Hf O O O O O O O O O Hf Hf Hf O O O O O O O Hf Hf Hf Hf O O O O Hf O O O Hf O O Hf O O O O O Hf O O O O O Hf O O O O Hf O Hf Hf Hf Hf O O O O O Hf O O Dy Dy Gd Gd O O O Dy O O Gd O O Dy O Gd O O", "tags": "11111001000011011001110101010110000100111000010100101100000111001011101122211121121121111122211112121112121211111212221211212212111211111211122111111111111111111111", "positions_angstrom": [[7.207, 6.986, 10.061], [6.526, 9.863, 14.86], [1.498, 4.298, 10.773], [3.22, 1.558, 12.315], [7.129, 0.3, 9.978], [4.228, 0.771, 6.26], [3.615, 0.023, 8.615], [9.893, 6.005, 10.239], [8.544, 1.323, 6.376], [1.654, 8.799, 6.881], [7.317, 7.693, 6.358], [6.32, 3.353, 6.412], [6.583, 5.508, 12.706], [7.097, 3.14, 10.281], [10.498, 6.438, 8.802], [6.546, 6.026, 11.156], [8.78, 7.128, 10.564], [3.289, 8.769, 6.711], [4.272, 9.977, 7.23], [6.349, 8.331, 9.867], [0.589, 0.768, 12.578], [0.423, 9.389, 15.138], [1.027, 1.058, 6.092], [5.762, 3.147, 9.404], [3.034, 5.487, 8.277], [4.704, 2.189, 10.182], [7.544, 6.204, 7.0], [0.744, 5.706, 11.152], [8.376, 9.32, 8.241], [4.717, 1.331, 11.56], [8.243, 3.577, 11.3], [3.107, 3.1, 7.386], [0.102, 6.146, 7.222], [7.594, 2.522, 5.828], [7.888, 10.376, 5.96], [8.953, 2.225, 11.852], [9.104, 5.886, 6.693], [1.35, 9.315, 8.422], [1.718, 1.553, 11.706], [9.592, 0.132, 10.424], [9.204, 4.528, 10.389], [2.081, 4.222, 7.922], [1.308, 1.248, 7.697], [0.946, 4.78, 6.914], [2.177, 1.953, 5.313], [1.178, 3.077, 11.764], [8.712, 1.345, 8.021], [6.36, 9.618, 10.841], [7.343, 9.203, 6.961], [6.665, 4.953, 6.42], [7.079, 9.129, 12.157], [1.139, 9.95, 5.833], [4.91, 10.268, 11.218], [3.874, 5.552, 9.705], [8.544, 0.18, 9.145], [5.803, 9.532, 7.352], [6.145, 2.661, 7.891], [0.892, 7.412, 6.572], [7.179, 6.339, 8.579], [7.72, 4.311, 12.652], [1.292, 3.754, 9.267], [9.508, 0.701, 11.978], [2.012, 0.276, 8.809], [4.918, 3.121, 5.575], [3.073, 4.642, 10.929], [10.025, 1.533, 5.732], [1.781, 0.877, 10.262], [0.629, 7.92, 14.327], [5.148, 4.629, 9.337], [3.613, 2.255, 6.086], [3.954, 6.905, 10.504], [0.686, 6.955, 15.676], [2.096, 9.667, 22.838], [9.102, 7.995, 23.968], [0.362, 5.559, 22.36], [0.314, 6.281, 20.433], [9.102, 2.573, 21.673], [0.253, 0.87, 15.088], [9.111, 4.569, 22.865], [3.719, 4.627, 19.176], [5.605, 7.816, 20.084], [7.352, 6.75, 24.096], [5.51, 2.51, 15.439], [7.52, 1.042, 21.545], [5.6, 1.603, 23.542], [6.915, 6.733, 13.679], [0.232, 0.846, 17.192], [9.206, 1.443, 19.651], [7.345, 4.012, 17.048], [5.673, 1.497, 20.011], [3.843, 0.268, 23.375], [7.344, 0.267, 23.386], [5.599, 8.004, 23.961], [7.301, 8.882, 20.589], [3.915, 3.688, 21.217], [0.278, 8.893, 20.722], [2.103, 0.744, 19.247], [3.854, 9.19, 24.678], [9.725, 7.782, 13.547], [9.102, 1.599, 23.558], [0.268, 10.493, 19.438], [0.448, 4.624, 19.149], [4.066, 0.308, 19.526], [3.862, 5.562, 22.358], [2.122, 3.41, 19.529], [2.101, 1.603, 23.54], [7.356, 6.253, 20.459], [2.091, 7.096, 22.161], [7.436, 5.353, 18.541], [3.671, 1.137, 21.501], [1.149, 8.704, 18.439], [9.066, 1.895, 15.303], [2.084, 2.646, 21.73], [5.612, 4.576, 22.855], [0.493, 3.736, 17.389], [0.341, 0.265, 23.385], [5.593, 7.096, 22.156], [3.852, 6.748, 24.099], [5.687, 9.608, 18.777], [0.348, 9.185, 24.686], [8.991, 9.479, 18.801], [7.381, 0.281, 19.544], [7.342, 9.188, 24.687], [3.954, 6.249, 20.393], [2.111, 4.573, 22.857], [0.352, 6.744, 24.105], [7.367, 3.572, 21.389], [7.367, 5.56, 22.358], [0.32, 3.713, 21.191], [4.183, 1.357, 17.796], [8.996, 4.138, 19.199], [5.601, 9.668, 22.826], [5.69, 2.735, 17.395], [3.678, 8.811, 20.106], [7.871, 8.477, 13.904], [9.027, 7.811, 20.21], [5.647, 2.643, 21.747], [2.098, 7.999, 23.967], [6.064, 6.942, 18.348], [9.061, 6.73, 18.457], [0.462, 1.177, 21.512], [9.105, 7.092, 22.16], [9.096, 9.663, 22.841], [1.939, 7.674, 19.959], [3.698, 4.044, 17.216], [5.122, 4.913, 13.04], [5.894, 8.526, 16.613], [3.367, 6.39, 12.639], [2.141, 2.186, 17.378], [9.896, 8.234, 16.986], [8.003, 8.089, 15.965], [5.68, 4.155, 19.031], [8.847, 0.054, 13.292], [9.048, 2.545, 17.454], [2.818, 4.966, 14.257], [5.634, 1.915, 12.73], [2.662, 6.027, 16.164], [1.974, 7.77, 13.482], [2.109, 5.98, 18.583], [3.958, 3.171, 14.062], [7.148, 1.341, 17.764], [7.097, 1.316, 14.316], [4.19, 7.423, 16.092], [1.963, 1.873, 15.164]]}, "structure_after_r2SCAN": {"cell_angstrom": [10.5, 10.5, 30.0], "elements": "Si O Si O O O O Si Si Si O Si Si O O O O O Si O O O Si Si O O Si O O Si Si O Si O O O O O Si O O Si O O O O O Si Si O O O O Si Si O O O O O O Si Si O O O O Si O Si O O O Hf Hf O Hf Hf O Hf Hf O O O O O O O O O Hf Hf Hf O O O O O O O Hf Hf Hf Hf O O O O Hf O O O Hf O O Hf O O O O O Hf O O O O O Hf O O O O Hf O Hf Hf Hf Hf O O O O O Hf O O Dy Dy Gd Gd O O O Dy O O Gd O O Dy O Gd O O", "tags": "11111001000011011001110101010110000100111000010100101100000111001011101122211121121121111122211112121112121211111212221211212212111211111211122111111111111111111111", "positions_angstrom": [[7.229, 7.032, 10.04], [6.718, 10.075, 14.713], [1.566, 4.405, 10.803], [3.287, 1.608, 12.276], [7.183, 0.303, 10.049], [4.228, 0.771, 6.26], [3.615, 0.023, 8.615], [9.911, 6.062, 10.246], [8.544, 1.323, 6.376], [1.654, 8.799, 6.881], [7.317, 7.693, 6.358], [6.32, 3.353, 6.412], [6.78, 5.588, 12.727], [7.122, 3.163, 10.248], [10.498, 6.438, 8.802], [6.603, 6.092, 11.178], [8.803, 7.199, 10.542], [3.289, 8.769, 6.711], [4.272, 9.977, 7.23], [6.362, 8.365, 9.791], [0.646, 0.865, 12.541], [0.705, 9.667, 14.867], [1.027, 1.058, 6.092], [5.777, 3.183, 9.386], [3.034, 5.487, 8.277], [4.708, 2.222, 10.137], [7.544, 6.204, 7.0], [0.746, 5.769, 11.165], [8.376, 9.32, 8.241], [4.758, 1.364, 11.511], [8.292, 3.607, 11.23], [3.107, 3.1, 7.386], [0.102, 6.146, 7.222], [7.594, 2.522, 5.828], [7.888, 10.376, 5.96], [9.049, 2.27, 11.739], [9.104, 5.886, 6.693], [1.35, 9.315, 8.422], [1.792, 1.643, 11.666], [9.684, 0.149, 10.332], [9.214, 4.591, 10.343], [2.081, 4.222, 7.922], [1.308, 1.248, 7.697], [0.946, 4.78, 6.914], [2.177, 1.953, 5.313], [1.281, 3.17, 11.791], [8.712, 1.345, 8.021], [6.345, 9.606, 10.822], [7.343, 9.203, 6.961], [6.665, 4.953, 6.42], [6.952, 8.988, 12.138], [1.139, 9.95, 5.833], [4.912, 10.296, 11.177], [3.917, 5.613, 9.656], [8.544, 0.18, 9.145], [5.803, 9.532, 7.352], [6.145, 2.661, 7.891], [0.892, 7.412, 6.572], [7.179, 6.339, 8.579], [7.81, 4.301, 12.617], [1.347, 3.8, 9.313], [9.597, 0.748, 11.857], [2.012, 0.276, 8.809], [4.918, 3.121, 5.575], [3.14, 4.774, 10.942], [10.025, 1.533, 5.732], [1.804, 0.935, 10.244], [0.856, 8.163, 14.098], [5.179, 4.667, 9.317], [3.613, 2.255, 6.086], [4.04, 7.0, 10.384], [0.923, 7.241, 15.475], [2.47, 10.041, 22.555], [9.476, 8.37, 23.685], [0.737, 5.933, 22.077], [0.668, 6.634, 20.163], [9.465, 2.937, 21.394], [0.605, 1.132, 14.946], [9.485, 4.944, 22.583], [4.087, 4.973, 18.941], [5.959, 8.166, 19.831], [7.726, 7.125, 23.813], [5.772, 2.814, 15.257], [7.9, 1.412, 21.276], [5.974, 1.978, 23.26], [7.287, 6.756, 13.678], [0.567, 1.124, 17.001], [9.568, 1.817, 19.392], [7.698, 4.344, 16.818], [6.051, 1.84, 19.771], [4.217, 0.642, 23.092], [7.718, 0.642, 23.104], [5.973, 8.378, 23.679], [7.655, 9.238, 20.332], [4.283, 4.055, 20.961], [0.641, 9.245, 20.472], [2.474, 1.046, 19.012], [4.228, 9.564, 24.395], [9.929, 8.019, 13.372], [9.476, 1.974, 23.276], [0.628, 10.846, 19.209], [0.804, 4.959, 18.922], [4.439, 0.647, 19.306], [4.236, 5.937, 22.076], [2.49, 3.748, 19.3], [2.475, 1.978, 23.258], [7.712, 6.619, 20.188], [2.465, 7.471, 21.879], [7.784, 5.701, 18.292], [4.043, 1.512, 21.237], [1.503, 9.036, 18.201], [9.404, 2.097, 15.06], [2.457, 3.02, 21.465], [5.987, 4.95, 22.572], [0.855, 4.068, 17.171], [0.715, 0.64, 23.102], [5.967, 7.47, 21.873], [4.226, 7.123, 23.816], [6.036, 9.945, 18.547], [0.722, 9.56, 24.404], [9.353, 9.848, 18.594], [7.741, 0.635, 19.293], [7.716, 9.563, 24.404], [4.339, 6.604, 20.133], [2.486, 4.948, 22.574], [0.727, 7.119, 23.822], [7.74, 3.942, 21.14], [7.741, 5.934, 22.075], [0.689, 4.073, 20.938], [4.574, 1.691, 17.606], [9.348, 4.505, 18.948], [5.975, 10.043, 22.543], [6.042, 3.086, 17.175], [4.029, 9.153, 19.854], [8.05, 8.611, 13.773], [9.378, 8.177, 19.959], [6.023, 3.02, 21.476], [2.472, 8.373, 23.684], [6.36, 7.254, 18.109], [9.384, 7.086, 18.228], [0.836, 1.54, 21.24], [9.479, 7.467, 21.877], [9.47, 10.037, 22.558], [2.29, 8.026, 19.703], [4.057, 4.34, 17.013], [5.312, 5.069, 13.108], [6.081, 8.796, 16.389], [3.655, 6.607, 12.557], [2.515, 2.492, 17.187], [10.172, 8.603, 16.756], [8.217, 8.355, 15.816], [6.047, 4.504, 18.808], [8.812, 0.056, 13.047], [9.391, 2.891, 17.197], [2.948, 5.153, 14.06], [5.718, 1.988, 12.622], [2.892, 6.267, 15.94], [2.184, 7.984, 13.242], [2.469, 6.292, 18.377], [4.121, 3.344, 13.916], [7.505, 1.682, 17.515], [7.315, 1.538, 14.158], [4.46, 7.651, 15.686], [2.294, 2.137, 14.964]]}, "notes_on_the_results": {"known_limit": "Where our DFT code holds a lanthanide's 4f shell in the core, it uses pslibrary's PAW files with an added f projector. That projector was set by agreement with VASP, so a repeat in VASP isn't wholly independent. "}, "run_times": ["melt and quench of 2 cells with the learned potential PET-MAD, 64 runs (164 atoms): 2,118 to 5,476 s each on 4 vCPUs (AMD EPYC, Intel Xeon).", "r²SCAN relaxation in VASP, 128 runs (164 atoms): 1,031 to 5,583 s each on 16 vCPUs (AMD EPYC, Intel Xeon).", "HSE06 single point in VASP, 4 runs (164 atoms): 1,487 to 2,239 s each on 16 vCPUs (AMD EPYC)."]}